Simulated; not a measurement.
{"formula": "BaSi7N10", "space_group": "Pc", "property": "point defect", "of": {"defect": "K on Ba's site"}, "method": {"name": "HSE06 supercell at one k-point, with the atoms held where r²SCAN left them after a search in PBEsol, and corrected for its size", "program": "VASP 6.6.1, with our DFT code for the band gap and the permittivities, and pydefect 0.10.1 for the correction", "known_error": "Only two deep acceptors' levels were checked, which were 0.06 and 0.13 eV deeper than measured; it binds localised holes less deeply than our study in r²SCAN, by up to 2 eV in the widest gaps."}, "notes": ["Charges from +1 to −1 were calculated, in a supercell of 72 atoms whose images lie 9.6 Å apart. There, at one mean-value k-point, away from Γ, VASP relaxed eight defect structures with PBEsol, and then, with r²SCAN, the best at each charge that the defect held. A relaxation stops, often at its first step in the second functional, once it is predicted to gain under 4 meV more in the first or 8 meV in the second, and that gain is counted. One that runs out of steps may have up to 50 meV left. The size correction (after Kumagai and Oba) uses a static permittivity of 10.6 to 13.8 by axis.", "Only the nearest neighbours are listed, so longer bonds may be left out.", "The remaining notes are on the crystal's structure and ground state.", "The gap in r²SCAN is typically 20 to 30% too narrow, by our tests."], "caution": "Some of these results are doubtful; see the notes after them.", "values": {"host_band_gap_eV": 5.27, "stable_charges": [0, -1], "further_charges_may_be_stable": true, "transition_levels": [{"charges": "0/-1", "above_valence_band_eV": 0.66, "below_conduction_band_eV": 4.61}]}, "structure": {"cell": {"a": 6.873, "b": 6.718, "c": 9.626, "beta": 106.22}, "sites": [["Ba", "2a", 0.0003, 0.0947, 0.0009], ["Si", "2a", 0.1103, 0.3759, 0.3648], ["Si", "2a", 0.2932, 0.3655, 0.6798], ["Si", "2a", 0.4202, 0.0269, 0.3442], ["Si", "2a", 0.476, 0.3713, 0.9851], ["Si", "2a", 0.603, 0.0276, 0.6563], ["Si", "2a", 0.6635, 0.3814, 0.2888], ["Si", "2a", 0.8508, 0.3939, 0.5996], ["N", "2a", 0.0718, 0.3885, 0.5407], ["N", "2a", 0.2154, 0.159, 0.3417], ["N", "2a", 0.2559, 0.4156, 0.8487], ["N", "2a", 0.3913, 0.1324, 0.6963], ["N", "2a", 0.4616, 0.4629, 0.1487], ["N", "2a", 0.5137, 0.1171, 0.0003], ["N", "2a", 0.6379, 0.1307, 0.307], ["N", "2a", 0.6744, 0.4996, 0.9486], ["N", "2a", 0.8009, 0.1678, 0.6546], ["N", "2a", 0.881, 0.4223, 0.2352]], "relaxed_in": "r²SCAN", "starting_structure": "a calculated one from the Materials Project"}, "ground_state": {"method": "r²SCAN", "program": "our DFT code", "energy_above_hull_meV_per_atom": 0, "magnetic_order": "none"}, "notes_on_the_results": {"notes": ["VASP then ran HSE06 on two of the defect's structures and on the perfect cell, with the atoms held. Those are the states that were stable in r²SCAN or might become so, and the hybrid hasn't tested any other charge. The valence-band top is the perfect cell's highest level, moved by r²SCAN's step from its k-point to the true top, and the gap of 5.3 eV is HSE06's by our DFT code.", "As the Fermi level rises through the gap, the defect's charge goes from 0 to −1. (0/−1) lies 0.66 eV above the valence-band top and 4.61 eV below the conduction-band bottom. No positive state was found to be stable in the gap (but no starting structure put a second hole into the first one's distortion).", "Counting from the valence-band top, the study from r²SCAN's energies, in the same gap, has (0/−1) at 1.04 eV. That study's energy at a charge of 0 isn't plain r²SCAN's, whose self-interaction tends to spread a carrier. The trapped hole's energy is taken from its orbital, as calculated in the same structure without that carrier.", "At a charge of −1, it has 13 N at 3.02 to 3.56 Å and 3 Si at 3.58 to 3.66 Å, where Ba had 13 N at 2.88 to 3.53 Å and 3 Si at 3.56 to 3.69 Å. At a charge of 0, with one unpaired electron and 71% of the atoms' spin on one N, it has 13 N at 3.02 to 3.50 Å and 4 Si at 3.61 to 3.65 Å, where Ba had 13 N at 2.88 to 3.53 Å and 4 Si at 3.58 to 3.80 Å.", "With self-interaction taken out, the study in r²SCAN traps a hole 1.04 eV from the valence-band top, at a charge of 0. Methods can differ by half an eV or more on such a carrier, even on one structure.", "HSE06 often makes so wide a gap too narrow, by a few tenths of an eV or, in the widest, by over 2 eV, so levels may lie further from one edge or both than is given, and one just inside the true gap may be missed."]}, "run_times": {"this_property": ["Our DFT code, r²SCAN single point (36 atoms, 24 k-points): 26 s on 4 vCPUs (AMD EPYC).", "Our DFT code, HSE06 single point with band energies (36 atoms, 12 k-points, bands at 1 k-point): 98 s on 16 vCPUs (AMD EPYC).", "Our DFT code, r²SCAN single point with band energies (36 atoms, 48 k-points, bands at 4 k-points): 15 s on 16 vCPUs (AMD EPYC).", "Our DFT code, r²SCAN DFPT Γ-point phonons, permittivity and Born charges with their ground state (36 atoms, 24 k-points, further k-points of its own for the field's response): 1.8 min on 16 vCPUs (AMD EPYC).", "pydefect, finite-size charge corrections, 17 runs: 2 to 4 s each on 4 vCPUs (AMD EPYC), summing to 52 s.", "Its runs, timed or not, include those on the perfect crystal, and the semilocal search for the defect's structures."]}}